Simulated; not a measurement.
{"formula": "SrTa2O3(PO4)2", "space_group": "R-3m", "property": "Seebeck coefficient against doping and temperature", "of": {"carriers": "electrons"}, "method": {"name": "Boltzmann equation at a constant relaxation time, on r²SCAN's bands with spin–orbit coupling", "program": "The DFT code and BoltzTraP2 26.3.1", "known_error": "In our only tests with gaps over 1 eV in r²SCAN, on three oxides and TiCoSb, whose gaps reach 2.2 eV, it fell short of all 14 measured coefficients, typically by a third. Our checks add no k-points between the lines that a note describes, so a value can occasionally be off by several times what they show, above all where many bands cross near an edge, as in a supercell."}, "notes": ["Each mass is that of one parabolic band with as many electrons and the same conductivity or Seebeck coefficient.", "While one sign of carrier conducts, the coefficient depends on how the relaxation time changes with energy, and not on its length. The second set of values has scattering in proportion to the density of states, which in doped crystals missed measurements by more, nearly always falling short, and sometimes had the wrong sign.", "Doping only moves the Fermi level in the static crystal's bands, which is crude at 10²¹ per cm³. Phonon drag and polarons are left out, and whether the crystal can be so doped or so heated isn't calculated.", "The remaining notes are on the crystal's structure and ground state.", "In a wide-gap oxide of Ti, V, Nb, Ta, Mo or W, the gap in r²SCAN is typically 0 to 15% below the measured edge of absorption, by our tests."], "caution": "Some of these results are doubtful; see the notes after them.", "structure": {"cell": {"a": 5.268, "c": 27.808}, "sites": [["Sr", "3a", 0, 0, 0], ["Ta", "6c", 0, 0, 0.1272], ["P", "6c", 0, 0, 0.3937], ["O", "6c", 0, 0, 0.3398], ["O", "9d", 0.5, 0, 0.5], ["O", "18h", 0.1594, 0.8406, 0.5866]], "relaxed_in": "r²SCAN", "starting_structure": "a calculated one, made by putting other elements into a structure from the Materials Project or the Crystallography Open Database and relaxing it with the learned potential PET-OMat"}, "values": {"net_doping_per_cm3": [1e+18, 1e+19, 1e+20, 1e+21], "seebeck_coefficient_microvolt_per_K": {"300 K": [-507, -311, -131, -79], "600 K": [-616, -419, -234, -139], "900 K": [-710, -512, -323, -177]}, "seebeck_coefficient_with_scattering_by_density_of_states_microvolt_per_K": {"300 K": [-451, -257, -91, 8], "600 K": [-542, -344, -155, -36], "900 K": [-609, -411, -219, -89]}, "seebeck_coefficient_by_axis_microvolt_per_K": {"a": {"300 K": [-510, -314, -133, -80], "600 K": [-618, -421, -236, -140], "900 K": [-712, -514, -324, -178]}, "c": {"300 K": [-452, -254, -67, 9], "600 K": [-526, -328, -134, 1], "900 K": [-582, -384, -189, -24]}}, "conductivity_over_relaxation_time_1e18_per_ohm_m_s": {"300 K": [0.03, 0.3, 2.7, 15], "600 K": [0.023, 0.23, 2.2, 16], "900 K": [0.02, 0.2, 1.9, 17]}, "conductivity_over_relaxation_time_by_axis_1e18_per_ohm_m_s": {"a": {"300 K": [0.043, 0.43, 3.9, 23], "600 K": [0.034, 0.34, 3.2, 25], "900 K": [0.029, 0.29, 2.8, 25]}, "c": {"300 K": [0.004, 0.038, 0.23, 0.27], "600 K": [0.0018, 0.017, 0.13, 0.27], "900 K": [0.00091, 0.0089, 0.075, 0.24]}}, "fermi_level_above_the_conduction_band_bottom_eV": {"300 K": [-0.09, -0.03, 0.05, 0.23], "600 K": [-0.24, -0.12, 0.01, 0.2], "900 K": [-0.43, -0.25, -0.06, 0.17]}, "conductivity_mass_in_electron_masses": {"300 K": [0.94, 0.95, 1.1, 1.8], "600 K": [1.2, 1.2, 1.3, 1.7], "900 K": [1.4, 1.4, 1.5, 1.7]}, "seebeck_mass_in_electron_masses": {"300 K": [1.1, 1.1, 1.1, 2.8], "600 K": [1.3, 1.3, 1.4, 2.7], "900 K": [1.8, 1.8, 1.9, 2.6]}, "highest_power_factor_over_relaxation_time_1e10_W_per_m_K2_s": {"300 K": 9.7, "600 K": 32, "900 K": 52}, "doping_at_that_power_factor_per_cm3": {"300 K": 1e+21, "600 K": 1e+21, "900 K": 1e+21}, "seebeck_coefficient_at_that_power_factor_microvolt_per_K": {"300 K": -79, "600 K": -139, "900 K": -177}, "with_a_coefficient_of_at_least_100_microvolt_per_K": {"highest_power_factor_over_relaxation_time_1e10_W_per_m_K2_s": {"300 K": 4.8}, "doping_at_that_power_factor_per_cm3": {"300 K": 7e+19}, "seebeck_coefficient_at_that_power_factor_microvolt_per_K": {"300 K": -159}}, "gap_of_these_bands_eV": 3.08}, "ground_state": {"method": "r²SCAN", "program": "dft", "energy_above_hull_meV_per_atom": 32, "magnetic_order": "none"}, "notes_on_the_results": {"notes": ["The bands have a gap of 3.08 eV, against a gap of 3.17 eV without spin–orbit coupling.", "Within 0.3 eV of their bottom, the conduction bands have minima at Γ (one valley) and at Γ (one valley, 0.21 eV higher).", "The sums count the calculated bands' states within 1.2 eV of the band edges, with BoltzTraP2's limit on the Fermi function's argument (fd._FD_XMAX) set to 60. For the second set, our script finds the mean squared velocity at each energy in bins of 0.005 meV, on up to eight randomly shifted k-meshes.", "BoltzTraP2 interpolated the bands from 246 k-points that symmetry leaves distinct, and misses further points near the edges by about 1 meV. The crystal's lattice planes lie up to 9.3 Å apart, so each k-point near a band edge was put on a line of 16 across the zone, at right angles to those planes. As a check, the sums were repeated with lines of half as many, and with a Fourier series that is smoother from one line to the next, each time with other random shifts. That changes the given tables of Seebeck coefficients and conductivities by 1% or less, with a coefficient's size taken as at least 86 μV/K and at most 500.", "The values without an axis are for grains of all orientations side by side. It can conduct under 5% as well along c as it does at best, so the coefficient there is of little use.", "The highest power factor is sought among the dopings of 10¹⁷ to 10²¹ per cm³ that give the coefficient the carriers' own sign, and leave the Fermi level within 0.5 eV of the gap. At 300, 600 and 900 K it is still rising at one of those limits. At 300 K its coefficient is under 100 μV/K in size, so the carriers' own conduction of heat would leave a poor thermoelectric."]}, "run_times": {"this_property": ["r²SCAN+SOC single point with band energies, 2 runs (16 atoms, 49 k-points): 12 s (bands at 28 k-points) and 90 s (bands at 108 k-points) on 16 vCPUs.", "r²SCAN+SOC single point with band energies (16 atoms, 49 k-points, bands at 148 k-points): 92 s on 16 vCPUs (Intel Xeon).", "BoltzTraP2, band interpolation and Boltzmann transport, 3 runs (16 atoms, 12 bands): from 26 s to 27 s (both of those: 246 irreducible k-points) on 4 vCPUs (AMD EPYC), summing to 80 s.", "BoltzTraP2, band interpolation and search for valleys (16 atoms, 12 bands, 104 irreducible k-points): 3 s on 4 vCPUs (Intel Xeon).", "Together these used 57 vCPU-minutes."]}}